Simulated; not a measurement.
{"formula": "ScPtAs", "space_group": "P-62m", "property": "optical response and colour of a metal", "method": {"name": "r²SCAN", "program": "dft", "known_error": "In our tests on 21 metals, its reflectance near 633 nm missed the measured one by 4 percentage points in the median, but by 19 to 28 in copper, TiN and AuAl₂, and in an earlier test by 38 in VN."}, "notes": ["The spectrum is that of independent particles, without local fields or spin–orbit coupling. The free electrons' damping isn't calculated, but taken as 0.1 eV. The transitions between bands are smeared by 0.1 eV, and their lifetimes, which would smooth peaks and dips, are left out.", "A reflectance is a flat surface's at normal incidence, and the colour is that of its mirror reflection in daylight. They and ε are means over polarisations. The film is free-standing and has that mean ε, and the sunlight is AM1.5G. The sphere is far smaller than the wavelength, and a value for a range is a mean over photon energy."], "caution": "Some of these results are doubtful; see the notes after them.", "values": {"unscreened_plasma_energy_of_free_electrons_eV": null, "polarisation_of_plasmon_and_onset": "none, as they are those of the mean ε", "lowest_plasmon_eV": null, "interband_onset_eV": null, "reflectance_percent": {"450 nm": 47, "550 nm": 50, "633 nm": 48, "650 nm": 48}, "permittivity_at_633_nm": {"ε1": 11, "ε2": 19}, "interband_ε2": {"0.5 eV": 34, "0.75 eV": 17, "1 eV": 20, "1.25 eV": 26, "1.5 eV": 23, "2 eV": 19, "3 eV": 15, "5 eV": 8.9}, "colour_CIELAB": {"L*": 76, "a*": -3, "b*": 2, "C*": 4}, "sunlight_absorbed_by_an_opaque_piece_percent": 50, "daylight_through_a_10_nm_film_percent": 22, "width_of_hyperbolic_range_eV": 0.0, "absorption_of_a_small_sphere_in_water_um2_per_um3": {"400 to 700 nm": 12, "700 to 1350 nm": 3.8}, "mean_interband_ε2_from_800_to_2500_nm": 23}, "structure": {"cell": {"a": 6.82, "c": 3.852}, "sites": [["Sc", "3f", 0.4021, 0, 0], ["Pt", "3g", 0.7257, 0, 0.5], ["As", "1a", 0, 0, 0], ["As", "2d", "1/3", "2/3", 0.5]], "relaxed_in": "r²SCAN", "starting_structure": "a calculated one from the Alexandria database"}, "ground_state": {"method": "r²SCAN", "program": "dft", "energy_above_hull_meV_per_atom": 89, "magnetic_order": "none"}, "notes_on_the_results": {"notes": ["In this method it is a semimetal, whose few free carriers depend on how the Fermi level is smeared. Their plasma energy comes out about 1.2 eV (1.1 across c and 1.5 along c), which is too rough to count as a value, and the plasmon gets none either.", "Up to 8 eV, the mean ε₂ of the transitions between bands has local peaks of 27 at 1.3 eV and 9.2 at 6.8 eV. It is already over 1 at 0.3 eV, the lowest energy that is looked at, so no onset is given.", "The absorption of a small sphere of it in water has no strong, clear peak between 0.5 and 5 eV, but rises to 50 μm² per μm³ by 5 eV. The sphere's plasmon needs ε₁ near −3.5 and a small ε₂.", "From 3.66 eV to 5.27 eV, ε₁ is negative for one polarisation and positive for another, and that is the widest of several such stretches. But to count as hyperbolic it has to be larger in size than ε₂ in both, and no such range is 0.05 eV wide. Within that stretch it comes nearest at 4.32 eV, where ε is −1.7 + 11i across c and 2.3 + 9.6i along c.", "The remaining notes are on the crystal's structure and ground state.", "Another structure of this formula, one built by analogy with a form of ScPtSb, in space group F-43m, lies 73 meV per atom below the crystal.", "The ground state's bands, in r²SCAN, touch or overlap only slightly, and that functional can close a real gap."]}, "run_times": {"this_property": ["r²SCAN single point with independent-particle optics (9 atoms, 539 k-points, 144 bands, k·p interpolation between the k-points): 2.0 min on 4 vCPUs (Intel Xeon)."]}}